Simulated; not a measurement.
{"formula": "Li2NiCl4", "space_group": "Cmmm", "property": "altermagnetism and spin splitting", "method": {"name": "r²SCAN+U (U = 2.4 eV on Ni)", "program": "dft", "known_error": "Its classing of a given order agreed with a second analysis for all 137 antiferromagnets in our tests, so it is as sure as the calculated order and structure."}, "notes": ["The remaining notes are on the crystal's structure and ground state.", "In our tests on five chlorides and bromides, the gap in r²SCAN with a U was up to 1.5 eV too narrow.", "r²SCAN+U can choose the wrong magnetic order, or give one to a crystal that really has none."], "values": {"is_altermagnet": false, "largest_spin_moment_within_a_sphere_μB": 1.68}, "structure": {"cell": {"a": 7.243, "b": 10.202, "c": 3.545}, "sites": [["Li", "4e", 0.25, 0.25, 0], ["Ni", "2c", 0.5, 0, 0.5], ["Cl", "4g", 0.2709, 0, 0], ["Cl", "4j", 0, 0.263, 0.5]], "relaxed_in": "r²SCAN+U (U = 2.4 eV on Ni)", "starting_structure": "a calculated one, made by putting other elements into a structure from the Materials Project or the Crystallography Open Database and relaxing it with the learned potential PET-OMat"}, "ground_state": {"method": "r²SCAN+U", "program": "dft", "energy_above_hull_meV_per_atom": 0, "magnetic_order": "antiferromagnetic"}, "notes_on_the_results": {"notes": ["In the calculated order, spins are parallel out to 3.54 Å, and opposed in all of the Ni–Ni pairs at 6.26 Å and in none at 7.09 Å. The real crystal's pattern can be another.", "It isn't an altermagnet, since a translation takes one spin's atoms to the other's, which makes the two spins' bands the same at every k-point. None of the orders that were searched is one."]}}